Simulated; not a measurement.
{"formula": "KSrF4", "space_group": "I4_1/amd", "property": "relaxed structure and formation energy", "method": {"name": "r²SCAN", "program": "dft", "known_error": "On oxides and halides in our tests, it missed measured formation enthalpies by 0.07 eV per atom and volumes by 1% on average. Its competing phases and elements may have used any of our builds. Put on one zero, their energies agreed within 0.13 meV per atom in nine of ten, but about one magnetic run in fifty ended in another state."}, "notes": ["DFT took every step of the relaxation. No distortion of lower symmetry was looked for, except any that an order of spins or orbitals brings, so the crystal may be unstable against one.", "The hull is built from a list of measured and predicted phases of these elements, in the same method. Most of those were relaxed by a learned potential and then loosely by DFT, which in a few left the potential's cell as it was.", "The formation energy is relative to bcc K, fcc Sr (ferromagnetic in r²SCAN, unlike the real metal; the moments lower that metal by about 8 meV per Sr atom) and F₂ molecules.", "Our list of phases has no other structure of this formula, so none was compared.", "r²SCAN can give a metal moments that are too large, or that the real one lacks, and can choose the wrong order."], "caution": "Some of these results are doubtful; see the notes after them.", "values": {"formation_energy_eV_per_atom": -3.048, "energy_above_hull_meV_per_atom": 96, "cohesive_energy_eV_per_atom": 4.07, "band_gap_eV": 0.0, "states_at_fermi_level_per_eV_per_atom": 0.22, "unenhanced_sommerfeld_coefficient_mJ_per_K2_per_mol_of_atoms": 0.52, "density_g_per_cm3": 3.27, "volume_Å3_per_atom": 17.16, "magnetic_order": "ferromagnetic", "kind_of_order_is_decided_in_this_method": false, "net_moment_μB_per_formula_unit": 1.0, "dimensions_of_bonding": 3, "is_polar": false, "nearest_neighbours_Å": {"Sr–F": 2.5, "K–F": 2.68}, "neighbours": {"K": "8 F at 2.68 Å [distorted KF₈ cube]", "Sr": "8 F at 2.50 Å [SrF₈ cube]", "F": "2 Sr at 2.50 Å and 2 K at 2.68 Å"}, "lowest_mixture_of_other_formulas": [{"formula": "KF2", "space_group": "I4/mmm", "share_of_atoms": 0.5, "formation_energy_eV_per_atom": -2.048, "structure_is_from": "our own calculations"}, {"formula": "SrF2", "space_group": "Fm-3m", "share_of_atoms": 0.5, "formation_energy_eV_per_atom": -4.24, "structure_is_from": "the Materials Project"}], "energy_above_that_mixture_meV_per_atom": 96}, "structure": {"origin_choice": 2, "cell": {"a": 6.369, "c": 10.152}, "sites": [["K", "4a", 0, 0.75, 0.125], ["Sr", "4b", 0, 0.25, 0.375], ["F", "16f", 0.2732, 0, 0]], "relaxed_in": "r²SCAN", "before_relaxation": {"source": "a calculated one from the Alexandria database", "space_group": "I4_1/amd", "origin_choice": 2, "cell": {"a": 6.443, "c": 10.417}, "sites": [["K", "4a", 0, 0.75, 0.125], ["Sr", "4b", 0, 0.25, 0.375], ["F", "16f", 0.2748, 0, 0]]}}, "notes_on_the_results": {"notes": ["The states at the Fermi level are averaged over about 0.1 eV. Its bands overlap so little that this average may be what gives it most of them, so they and the Sommerfeld coefficient are only rough.", "Through its 8 F, Sr shares edges with 4 Sr. That count leaves out K.", "The magnetic order is undecided, since the lowest states are too close to rank with confidence.", "It has no gap, as the valence and conduction bands overlap, by at least 0.05 eV. The crystal's carriers and moments are those of holes in its anions' p bands. A functional without exact exchange spreads such holes too far, and so can a hybrid on the same symmetric structure. A real crystal would probably trap them, on single anions or in bonds between two, and not be a magnetic metal."]}, "run_times": {"relaxation_and_ground_state": ["The learned potential PET-MAD, first guess at the structure, which DFT may not use (12 atoms): 8 s on 4 vCPUs (AMD EPYC).", "r²SCAN single point, 36 runs: from 3 s (12 atoms, 75 k-points, light settings) to 13 s (12 atoms, 75 k-points, spin-polarised, light settings) on 4 vCPUs (AMD EPYC), summing to 5.0 min.", "r²SCAN single point, 38 runs (spin-polarised): from 5 s (12 atoms, 5×5×5 k-mesh, light settings) to 35 s (48 atoms, 32 k-points, light settings) on 16 vCPUs, summing to 8.5 min.", "r²SCAN relaxation, 9 runs (spin-polarised): from 8 s (12 atoms, 75 k-points, 5 steps) to 93 s (48 atoms, 108 k-points, 5 steps) on 16 vCPUs, summing to 6.3 min.", "r²SCAN single point with band energies, 5 runs (12 atoms, 432 k-points, spin-polarised): from 5 s (bands at 3 k-points) to 23 s (bands at 336 k-points) on 16 vCPUs, summing to 69 s.", "Together these used 4.6 vCPU-hours."]}}